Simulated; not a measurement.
{"formula": "Mg2AsN3", "space_group": "Cmc2_1", "property": "point defect", "of": {"defect": "Mg vacancy"}, "method": {"name": "HSE06 supercell at one k-point, with the atoms held where r²SCAN left them after a search in PBEsol, and corrected for its size", "program": "VASP 6.6.1, with our DFT code for the band gap and the permittivities, and pydefect 0.10.1 for the correction", "known_error": "This sort of defect wasn't checked systematically, but donors' levels deeper than 0.1 eV were 0.3 eV from measured ones on average, and anion vacancies' 0.5 eV; it binds localised holes less deeply than our study in r²SCAN, by up to 2 eV in the widest gaps."}, "notes": ["Charges from +4 to −2 were calculated, in a supercell of 72 atoms whose images lie 9.9 Å apart. There, at one mean-value k-point, away from Γ, VASP relaxed 52 defect structures with PBEsol, and then, with r²SCAN, the best at each charge that the defect held. A relaxation stops, often at its first step in the second functional, once it is predicted to gain under 4 meV more in the first or 8 meV in the second, and that gain is counted. One that runs out of steps may have up to 50 meV left. The size correction (after Kumagai and Oba) uses a static permittivity of 7.6 to 10.5 by axis.", "Only the nearest neighbours are listed, so longer bonds may be left out.", "The remaining notes are on the crystal's structure and ground state.", "The gap in r²SCAN is typically 20 to 30% too narrow, by our tests."], "caution": "Some of these results are doubtful; see the notes after them.", "structure": {"cell": {"a": 9.93, "b": 5.745, "c": 5.036}, "sites": [["Mg", "8b", 0.1661, 0.163, 0], ["As", "4a", 0, 0.3334, 0.5005], ["N", "4a", 0, 0.3675, 0.8674], ["N", "8b", 0.1494, 0.1884, 0.4138]], "relaxed_in": "r²SCAN", "starting_structure": "a calculated one, made by putting other elements into a structure from the Materials Project or the Crystallography Open Database and relaxing it with the learned potential PET-OMat"}, "values": {"host_band_gap_eV": 4.1, "stable_charges": [0, -2], "further_charges_may_be_stable": true, "transition_levels": [{"charges": "0/-2", "above_valence_band_eV": 1.87, "below_conduction_band_eV": 2.24}]}, "ground_state": {"method": "r²SCAN", "program": "our DFT code", "energy_above_hull_meV_per_atom": 0, "magnetic_order": "none"}, "notes_on_the_results": {"notes": ["VASP then ran HSE06 on four of the defect's structures and on the perfect cell, with the atoms held. Those are the states that were stable in r²SCAN or might become so, and the hybrid hasn't tested any other charge. The valence-band top is the perfect cell's highest level, moved by r²SCAN's step from its k-point to the true top, and the gap of 4.1 eV is HSE06's by our DFT code.", "As the Fermi level rises through the gap, the defect's charge goes from 0 to −2. (0/−2) lies 1.87 eV above the valence-band top and 2.24 eV below the conduction-band bottom. It takes more than one electron at once (negative U), and there the charge −1 lies 0.25 eV higher. No positive state was found to be stable in the gap.", "Counting from the valence-band top, the study from r²SCAN's energies, in the same gap, has (0/−1) at 1.76 eV; (−1/−2) at 1.86 eV. That study's energy at a charge of −1 isn't plain r²SCAN's, whose self-interaction tends to spread a carrier. The trapped hole's energy is taken from its orbital, as calculated in the same structure without that carrier.", "At a charge of −2, its 4 nearest N (at first 2.07 to 2.13 Å away) move by 0.1 to 0.4 Å outwards. At a charge of 0, one N atom nearby moves 1.6 Å towards the site, and then has 1 N at 1.12 Å, while one other N atom moves 1.3 Å towards the site.", "At a charge of 0, HSE06 leaves a force of 1.6 eV/Å, net of any in the perfect cell, on an atom, so that state might gain up to some tenths of an eV by relaxing. With self-interaction taken out, the study in r²SCAN traps a hole 1.86 eV from the valence-band top, at a charge of −1. Methods can differ by half an eV or more on such a carrier, even on one structure.", "At a charge of 0 or above, the vacancy's holes can bond the anions around it in many ways. So further starting structures brought those anions together, or moved one towards the empty site. The most promising new structures, if any, were also relaxed in r²SCAN, and count where it finds them clearly lower. A still lower one isn't ruled out. At a charge of +1, r²SCAN's own state would be stable. It is left out, since this method can't put a further hole's energy on the same footing as the trapped first one's, so the defect may well turn positive.", "The study in r²SCAN has these doubts, which the hybrid hasn't tested. With the Fermi level at the valence-band top, As on Mg's site and a distant vacancy of As together cost 4.1 eV less, so there this vacancy may turn into such a pair.", "HSE06 often makes so wide a gap too narrow, by a few tenths of an eV or, in the widest, by over 2 eV, so levels may lie further from one edge or both than is given, and one just inside the true gap may be missed."]}, "run_times": {"this_property": ["Our DFT code, r²SCAN single point (12 atoms, 72 k-points): 6 s on 4 vCPUs (Intel Xeon 6975P-C).", "Our DFT code, HSE06 single point with band energies (12 atoms, 36 k-points, bands at 3 k-points): 38 s on 16 vCPUs (Intel Xeon).", "Our DFT code, r²SCAN single point with band energies (12 atoms, 126 k-points, bands at 4 k-points): 8 s on 4 vCPUs (AMD EPYC 9R14).", "Our DFT code, r²SCAN DFPT Γ-point phonons, permittivity and Born charges with their ground state (12 atoms, 72 k-points, further k-points of its own for the field's response): 28 s on 16 vCPUs (AMD EPYC).", "pydefect, finite-size charge corrections, 59 runs: 2 to 5 s each on 4 vCPUs, summing to 2.5 min.", "Its runs, timed or not, include those on the perfect crystal, and the semilocal search for the defect's structures."]}}